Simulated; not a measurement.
{"material": "amorphous SiO₂/largely crystalline HfO₂ with an oxide layer of 50% Ra and 50% Zr, at 10.9×10¹⁴ cations/cm²", "family": "thinner and thicker dipole layers between amorphous silica and largely crystalline hafnia", "design": {"dopant": "Ra", "codopant": "Zr", "share": 50, "cations": 12}, "added_cations_1e14_per_cm2": {"Ra": 5.44, "Zr": 5.44}, "method": "Learned potentials made this structure. NEP89 quenched the two films, and PET-MAD relaxed them, and then, with every mass set to 25 u, melted the middle of the stack at 5000 K, held it at 3200 K for 4.5 ps, cooled it to 1400 K in 9 ps and then to 100 K, and relaxed it. r²SCAN at 500 eV (PAW, Γ point, dipole correction) then relaxed it for up to 12 steps, towards 0.12 eV/Å. Atoms tagged 0 stayed where the potentials put them, and those tagged 2 moved as one body. The undoped stacks' and crystalline oxides' values were calculated beforehand in the DFT code, with the same PAW files. A threshold shift is the vacuum step of a blank, which is the same stack with a layer of HfO₂, less this stack's. The blank's layer has as many cations as this one. What HSE06 adds to the blank is taken from a blank with eight. No cell was tested for whether bonds still join the silica to the hafnia.", "check_against_measurements": "At this dose the method failed its check. With La, Al and Y, mean shifts from the blank were 0.37 V off, where predicting no shift gives 0.29, though the three came out in the measured order. From the stack with no layer, which wasn't the check's zero, they were 0.20 V off. The measured values were interpolated or scaled from other doses, and the other elements and quantities are unchecked at this one. No measured shift was compared for Ra. No measured shift was compared for Zr.", "limits": "There is no silicon channel, gate metal or fixed charge, and the layer was put at the interface by hand. The potentials have no explicit long-range electrostatics. PET-MAD's energies favour large dipoles more than r²SCAN's do, so it probably exaggerates differences between layers. The slab's free faces can set its gap. The melt's height is fixed by an assumed volume for each oxide, which the added thickness mostly repeats.", "note": "This is one small glass. Its step scatters from glass to glass by 0.6 to 1.2 V, depending on the layer, so only the mean of many is a prediction. A state's shares are as the DFT code divides it among the atoms, and another division would give other shares.", "zero_of_the_shifts": "The blank only adds HfO₂ to HfO₂, which should shift nothing, yet its vacuum step lies 0.41 ± 0.05 V from that of the stack with no layer, for an unknown cause. So the zero of these shifts is unsure by about that much, and those from the blank were mostly more negative than the measured ones.", "threshold_shift_of_all_cells_V": {"mean": -0.946, "standard_error": 0.072, "cells": 127, "mean_from_the_stack_with_no_layer": -0.534}, "r2SCAN": {"vacuum_step_hafnia_less_silica_eV": 0.983, "slab_gap_eV": 3.018, "highest_filled_state_shares": {"Si": 0.0, "O": 0.95, "Hf": 0.05, "Ra": 0.0, "Zr": 0.0}, "lowest_empty_state_shares": {"Si": 0.22, "O": 0.64, "Hf": 0.0, "Ra": 0.03, "Zr": 0.11}, "threshold_shift_V": -2.646, "largest_force_left_eV_per_angstrom": 0.07, "dopants": {"Ra": {"effective_coordination_number": 5.25, "oxygen_bond_angstrom": 2.755, "share_of_its_oxygens_on_Si": 0.15, "share_of_its_oxygens_on_Hf": 0.65}, "Zr": {"effective_coordination_number": 4.38, "oxygen_bond_angstrom": 2.018, "share_of_its_oxygens_on_Si": 0.32, "share_of_its_oxygens_on_Hf": 0.36}}, "Si_O_Si_bridges": 44, "oxygens_on_one_Si": 8, "O_O_bonds": 0}, "structure_from_the_learned_potentials": {"cell_angstrom": [10.5, 10.5, 31.0], "elements": "Si O O Si O O O O O O O O O O Si O O O O Si O Si O Si O O O Si O O Si O Si Si O O O O O Si O O Si Si Si Si Si O O O O O O Si Si O O O Si Si Si Si O O O O O O Si Si O O O O O Hf O O Hf Hf O O O Hf Hf O Hf O Hf O O Hf O O O O O O O O O O Hf Hf O Hf O Hf Hf Hf O O Hf O O O O O O O O Hf O O O O O O Hf O O Hf O Hf Hf O Hf O Hf Hf Hf O O O Ra Ra O O O Ra O Ra O O O O Zr O Zr Ra O Zr O O Zr Zr O O O O O O Zr Ra", "tags": "011000001100101101111111010100100110011011101011111001101100001100000110122221121212221222111222221221211121111121112211121121211222111122212122111111111111111111111111111111", "positions_angstrom": [[5.218, 5.362, 7.86], [1.609, 5.474, 8.728], [7.991, 3.861, 9.206], [4.324, 3.213, 5.971], [1.137, 1.319, 5.787], [6.629, 0.207, 5.989], [0.399, 10.289, 7.941], [4.559, 6.758, 7.301], [2.465, 0.583, 12.457], [4.887, 10.38, 13.207], [2.836, 3.386, 5.329], [2.194, 7.564, 6.517], [0.854, 8.065, 9.769], [7.838, 1.337, 8.107], [1.483, 3.815, 8.93], [9.809, 5.858, 9.902], [4.456, 1.588, 6.1], [8.91, 9.094, 9.491], [5.072, 7.032, 11.324], [8.748, 1.617, 12.156], [5.161, 5.26, 9.464], [4.716, 9.573, 9.215], [4.302, 10.162, 10.68], [6.059, 2.756, 11.644], [0.028, 6.51, 5.368], [9.069, 0.146, 12.778], [10.154, 7.907, 7.522], [0.841, 6.418, 9.834], [5.563, 3.87, 5.095], [4.366, 4.037, 7.394], [10.434, 3.887, 13.537], [4.326, 9.26, 6.148], [7.028, 4.199, 5.797], [9.355, 4.645, 8.888], [9.047, 7.988, 12.839], [3.38, 8.829, 8.513], [7.637, 2.713, 6.005], [6.104, 8.68, 9.292], [4.607, 2.139, 11.97], [1.472, 2.885, 6.066], [1.489, 4.044, 12.952], [7.658, 6.957, 10.566], [7.496, 8.488, 10.103], [0.607, 7.782, 6.199], [2.246, 4.576, 11.618], [0.201, 0.11, 6.32], [8.132, 9.322, 12.89], [3.792, 4.852, 11.859], [9.868, 2.553, 12.797], [7.021, 9.345, 14.041], [7.185, 9.307, 11.521], [1.792, 2.91, 7.657], [9.182, 0.542, 6.008], [5.061, 5.469, 11.054], [7.776, 2.246, 9.421], [9.522, 5.233, 7.418], [6.323, 2.238, 10.132], [10.427, 3.478, 9.187], [10.381, 8.952, 8.754], [7.81, 1.194, 6.505], [5.103, 0.162, 6.541], [3.623, 8.076, 7.088], [2.2, 3.538, 10.36], [8.797, 1.632, 10.543], [5.194, 0.178, 8.149], [0.514, 9.245, 5.484], [6.644, 5.122, 7.092], [0.252, 3.848, 5.592], [9.777, 5.136, 5.831], [3.985, 0.601, 12.03], [9.538, 5.138, 13.108], [8.309, 4.967, 5.109], [4.722, 5.452, 16.888], [5.62, 8.542, 24.08], [5.621, 5.823, 23.896], [2.123, 7.077, 25.478], [2.122, 5.824, 23.896], [3.789, 1.822, 22.174], [9.181, 5.792, 21.594], [5.618, 1.822, 25.469], [7.376, 10.345, 22.11], [3.868, 0.529, 25.834], [3.632, 7.032, 21.736], [7.369, 9.66, 24.366], [0.37, 4.414, 24.384], [2.117, 3.297, 24.087], [3.949, 8.517, 20.399], [7.367, 2.969, 25.903], [9.117, 1.822, 25.472], [9.12, 3.3, 24.091], [9.552, 10.377, 20.014], [4.032, 3.218, 20.751], [8.568, 2.361, 20.805], [7.369, 8.224, 25.9], [2.113, 0.573, 23.883], [9.124, 5.828, 23.902], [9.117, 0.575, 23.883], [2.122, 8.544, 24.08], [0.846, 6.763, 20.673], [0.368, 2.968, 25.905], [5.618, 0.571, 23.882], [2.477, 4.403, 20.214], [3.87, 4.412, 24.376], [2.193, 0.538, 21.718], [0.656, 1.754, 21.583], [5.518, 5.953, 21.803], [3.872, 8.225, 25.898], [2.082, 5.654, 21.708], [7.338, 3.379, 19.577], [4.18, 1.073, 18.18], [0.325, 4.717, 22.266], [3.033, 1.654, 19.778], [5.621, 7.076, 25.479], [5.202, 2.417, 14.973], [5.426, 4.751, 20.132], [10.401, 8.509, 18.302], [7.367, 0.527, 25.839], [3.873, 5.78, 25.851], [1.174, 8.884, 15.459], [3.856, 7.444, 18.732], [3.98, 9.759, 22.206], [3.871, 9.66, 24.362], [5.853, 7.394, 20.467], [3.965, 4.571, 22.303], [7.371, 5.78, 25.856], [6.006, 2.232, 18.181], [9.121, 8.546, 24.088], [0.375, 9.751, 22.232], [5.583, 6.293, 18.582], [5.62, 3.296, 24.084], [0.378, 5.781, 25.859], [2.117, 1.822, 25.47], [7.341, 5.051, 22.177], [5.544, 0.605, 21.765], [9.287, 0.814, 21.747], [5.079, 10.23, 19.826], [0.372, 9.662, 24.364], [0.365, 0.527, 25.839], [9.123, 7.079, 25.484], [0.1, 8.638, 20.41], [7.37, 4.414, 24.381], [8.946, 7.655, 21.022], [3.868, 2.97, 25.9], [0.375, 8.225, 25.898], [8.968, 6.196, 17.362], [1.295, 8.707, 12.842], [6.848, 7.534, 17.726], [7.231, 2.099, 12.608], [6.619, 6.756, 13.551], [2.416, 2.014, 15.034], [1.549, 6.032, 11.254], [0.524, 2.907, 19.309], [3.669, 7.865, 13.646], [6.25, 4.434, 11.709], [10.488, 3.587, 15.111], [0.1, 1.138, 16.671], [5.346, 8.251, 12.892], [2.674, 10.398, 17.459], [6.067, 0.66, 14.929], [3.776, 8.023, 16.24], [2.111, 9.464, 20.307], [5.636, 3.671, 16.659], [3.668, 2.688, 17.181], [6.88, 4.759, 18.067], [0.816, 9.847, 17.088], [8.03, 6.225, 12.396], [7.873, 0.85, 15.716], [5.922, 2.303, 20.772], [8.87, 4.894, 19.842], [5.192, 10.449, 16.531], [8.675, 2.708, 18.084], [7.504, 3.76, 15.702], [8.92, 2.454, 16.168], [7.463, 9.984, 18.467]]}, "structure_after_r2SCAN": {"cell_angstrom": [10.5, 10.5, 31.0], "elements": "Si O O Si O O O O O O O O O O Si O O O O Si O Si O Si O O O Si O O Si O Si Si O O O O O Si O O Si Si Si Si Si O O O O O O Si Si O O O Si Si Si Si O O O O O O Si Si O O O O O Hf O O Hf Hf O O O Hf Hf O Hf O Hf O O Hf O O O O O O O O O O Hf Hf O Hf O Hf Hf Hf O O Hf O O O O O O O O Hf O O O O O O Hf O O Hf O Hf Hf O Hf O Hf Hf Hf O O O Ra Ra O O O Ra O Ra O O O O Zr O Zr Ra O Zr O O Zr Zr O O O O O O Zr Ra", "tags": "011000001100101101111111010100100110011011101011111001101100001100000110122221121212221222111222221221211121111121112211121121211222111122212122111111111111111111111111111111", "positions_angstrom": [[5.218, 5.362, 7.86], [1.613, 5.506, 8.698], [8.024, 3.857, 9.185], [4.324, 3.213, 5.971], [1.137, 1.319, 5.787], [6.629, 0.207, 5.989], [0.399, 10.289, 7.941], [4.559, 6.758, 7.301], [2.626, 0.571, 12.577], [5.11, 10.378, 13.209], [2.836, 3.386, 5.329], [2.194, 7.564, 6.517], [0.859, 8.081, 9.759], [7.838, 1.337, 8.107], [1.52, 3.847, 8.927], [9.855, 5.853, 9.926], [4.456, 1.588, 6.1], [8.899, 9.111, 9.428], [5.138, 7.064, 11.31], [8.872, 1.637, 12.116], [5.191, 5.279, 9.45], [4.726, 9.579, 9.238], [4.364, 10.182, 10.697], [6.147, 2.766, 11.657], [0.028, 6.51, 5.368], [9.182, 0.143, 12.68], [10.154, 7.907, 7.522], [0.884, 6.439, 9.851], [5.563, 3.87, 5.095], [4.366, 4.037, 7.394], [10.57, 3.863, 13.512], [4.326, 9.26, 6.148], [7.028, 4.199, 5.797], [9.385, 4.655, 8.903], [9.211, 8.001, 12.669], [3.38, 8.829, 8.513], [7.637, 2.713, 6.005], [6.111, 8.685, 9.255], [4.707, 2.147, 12.014], [1.472, 2.885, 6.066], [1.621, 4.05, 12.933], [7.683, 6.929, 10.448], [7.504, 8.469, 10.062], [0.607, 7.782, 6.199], [2.339, 4.604, 11.606], [0.201, 0.11, 6.32], [8.265, 9.31, 12.804], [3.882, 4.878, 11.845], [10.028, 2.54, 12.728], [7.226, 9.297, 14.012], [7.258, 9.292, 11.474], [1.792, 2.91, 7.657], [9.182, 0.542, 6.008], [5.152, 5.499, 11.053], [7.816, 2.241, 9.43], [9.522, 5.233, 7.418], [6.372, 2.221, 10.137], [10.466, 3.496, 9.179], [10.381, 8.952, 8.754], [7.81, 1.194, 6.505], [5.103, 0.162, 6.541], [3.623, 8.076, 7.088], [2.276, 3.587, 10.323], [8.889, 1.641, 10.494], [5.194, 0.178, 8.149], [0.514, 9.245, 5.484], [6.644, 5.122, 7.092], [0.252, 3.848, 5.592], [9.777, 5.136, 5.831], [4.131, 0.592, 12.112], [9.665, 5.1, 13.049], [8.309, 4.967, 5.109], [5.066, 5.478, 16.978], [6.123, 8.65, 24.164], [6.124, 5.931, 23.979], [2.626, 7.185, 25.561], [2.625, 5.932, 23.979], [4.272, 1.907, 22.262], [9.679, 5.881, 21.669], [6.121, 1.93, 25.553], [7.862, 10.445, 22.172], [4.371, 0.637, 25.917], [4.128, 7.106, 21.832], [7.872, 9.768, 24.45], [0.873, 4.522, 24.467], [2.62, 3.405, 24.171], [4.413, 8.586, 20.495], [7.87, 3.077, 25.987], [9.62, 1.93, 25.555], [9.623, 3.408, 24.174], [10.083, 10.509, 20.074], [4.506, 3.294, 20.838], [9.033, 2.466, 20.894], [7.872, 8.332, 25.983], [2.616, 0.681, 23.966], [9.627, 5.936, 23.985], [9.62, 0.683, 23.966], [2.625, 8.652, 24.163], [1.324, 6.866, 20.81], [0.87, 3.076, 25.988], [6.121, 0.679, 23.965], [2.968, 4.499, 20.299], [4.373, 4.52, 24.46], [2.661, 0.636, 21.785], [1.135, 1.851, 21.701], [6.012, 6.045, 21.876], [4.374, 8.333, 25.982], [2.57, 5.734, 21.795], [7.774, 3.452, 19.657], [4.538, 1.086, 18.265], [0.819, 4.798, 22.347], [3.451, 1.73, 19.886], [6.124, 7.184, 25.562], [5.526, 2.363, 15.036], [5.915, 4.828, 20.226], [10.761, 8.532, 18.427], [7.87, 0.635, 25.922], [4.376, 5.888, 25.934], [1.407, 8.927, 15.602], [4.286, 7.511, 18.841], [4.466, 9.845, 22.298], [4.374, 9.768, 24.446], [6.326, 7.481, 20.52], [4.469, 4.65, 22.386], [7.874, 5.888, 25.94], [6.342, 2.276, 18.285], [9.624, 8.654, 24.172], [0.86, 9.848, 22.319], [6.005, 6.342, 18.63], [6.123, 3.404, 24.168], [0.881, 5.889, 25.943], [2.62, 1.93, 25.554], [7.839, 5.156, 22.271], [6.02, 0.687, 21.847], [9.774, 0.925, 21.817], [5.509, 10.318, 19.918], [0.875, 9.77, 24.448], [0.868, 0.635, 25.923], [9.626, 7.187, 25.568], [0.554, 8.725, 20.51], [7.872, 4.522, 24.465], [9.419, 7.762, 21.167], [4.371, 3.078, 25.983], [0.878, 8.333, 25.981], [9.384, 6.15, 17.448], [1.444, 8.747, 13.058], [7.252, 7.533, 17.746], [7.375, 2.149, 12.561], [6.803, 6.718, 13.429], [2.698, 2.083, 15.12], [1.631, 6.06, 11.238], [0.953, 3.029, 19.418], [3.866, 7.851, 13.731], [6.323, 4.435, 11.654], [10.689, 3.584, 15.074], [0.47, 1.22, 16.665], [5.488, 8.239, 12.925], [2.987, 10.444, 17.537], [6.348, 0.61, 15.055], [3.995, 8.007, 16.384], [2.582, 9.534, 20.394], [5.969, 3.681, 16.757], [4.032, 2.69, 17.234], [7.256, 4.776, 18.11], [1.115, 9.926, 17.228], [8.218, 6.23, 12.292], [8.174, 0.808, 15.773], [6.396, 2.386, 20.878], [9.29, 5.001, 19.918], [5.512, 10.413, 16.657], [9.068, 2.771, 18.156], [7.813, 3.716, 15.749], [9.221, 2.427, 16.254], [7.88, 9.897, 18.685]]}, "run_times": ["melt and quench of 2 cells with the learned potential PET-MAD, 64 runs (174 atoms): 2,303 to 6,166 s each on 4 vCPUs (AMD EPYC, Intel Xeon).", "r²SCAN relaxation, 127 runs (174 atoms): 258 to 2,136 s each on 16 vCPUs (AMD EPYC, Intel Xeon).", "HSE06 single point, 4 runs (174 atoms): 678 to 1,135 s each on 16 vCPUs (AMD EPYC)."]}